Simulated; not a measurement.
{"formula": "ZrAl2", "space_group": "P6_3/mmc", "property": "relaxed structure and ground state", "method": {"name": "optB88-vdW", "program": "VASP 6.6.1", "in_general": "The crystal is relaxed with density functional theory in VASP, a plane-wave PAW code, using optB88-vdW, a nonlocal van der Waals functional, with spin. DFT starts from a learned potential's guess (PET-MAD or PET-OMat) where that lies near the starting structure, and from the starting structure too where the guess goes far. A few collinear magnetic orders are tried wherever a moment survives, and the relaxation keeps the starting symmetry unless such an order lowers it. All this is at 0 K, for perfectly ordered crystals, without zero-point energy, spin–orbit coupling or a Hubbard U. VASP gives the energies, forces and stresses, and our own optimiser moves the atoms and the cell, with the stress corrected for the finite cutoff."}, "structure": {"cell": {"a": 5.287, "c": 8.765}, "sites": [["Zr", "4f", "1/3", "2/3", 0.0649], ["Al", "2a", 0, 0, 0], ["Al", "6h", 0.8291, 0.6582, 0.25]], "relaxed_in": "optB88-vdW", "starting_structure": "a calculated one from the Materials Project", "before_relaxation": {"space_group": "P6_3/mmc", "cell": {"a": 5.276, "c": 8.739}, "sites": [["Zr", "4f", "1/3", "2/3", 0.0651], ["Al", "2a", 0, 0, 0], ["Al", "6h", 0.8293, 0.6586, 0.25]]}}, "values": {"volume_Å3_per_atom": 17.68, "density_g_per_cm3": 4.55, "formation_energy_eV_per_atom": -0.54, "band_gap_eV": 0.0, "magnetic_order": "none"}, "notes_on_the_results": {"notes": ["Relaxed ZrAl₂: space group P6_3/mmc, 12 atoms in the primitive cell, 17.68 Å³ per atom, 4.55 g/cm³", "Neighbours: Zr has 12 Al (9 at 3.10 and 3 at 3.13 Å) and 4 Zr (1 at 3.25 and 3 at 3.26 Å). Al1 has 6 Al at 2.69 Å and 6 Zr at 3.10 Å [icosahedron]. Al2 has 6 Al (2 at 2.58, 2 at 2.69 and 2 at 2.71 Å) and 6 Zr (4 at 3.10 and 2 at 3.13 Å) [icosahedron].", "Formation energy: −0.540 eV per atom, from hcp Zr (space group P6_3/mmc) and fcc Al (space group Fm-3m).", "Magnetism: no moments. No lower state came from starting with parallel spins.", "Band gap (optB88-vdW): none, so it is a metal. The density of states at the Fermi level, averaged over about 0.1 eV, is 0.34 per eV per atom."]}, "run_times": {"this_calculation": ["VASP, optB88-vdW single point, 4 runs (12 atoms): from 34 s (48 k-points, spin-polarised, light settings) to 75 s (320 k-points) on 16 vCPUs, summing to 3.4 min.", "The learned potential PET-OMat, finite-difference Hessian to precondition DFT's relaxation, 2 runs (12 atoms): 9 to 10 s each on 4 vCPUs (AMD EPYC).", "VASP, optB88-vdW relaxation, 2 runs (12 atoms): 2.3 min (144 k-points, 4 steps) and 3.2 min (320 k-points, 3 steps) on 16 vCPUs.", "VASP, optB88-vdW single point with band energies (12 atoms, 320 k-points, bands at 64 k-points): 2.2 min on 16 vCPUs (AMD EPYC).", "Together these used 3.0 vCPU-hours."]}}